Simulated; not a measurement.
{"formula": "C17H17ClN2O3", "space_group": "P-1", "property": "point defect", "of": {"defect": "N vacancy", "site": ["N", "2i", 0.4555, 0.755, 0.4183]}, "method": {"name": "DD-RSH-CAM supercell at one k-point, with the atoms held where r²SCAN+rVV10 left them after a search in PBEsol, and corrected for its size", "program": "VASP 6.6.1, with our DFT code for the band gap and the permittivities, and pydefect 0.10.1 for the correction", "known_error": "Seven anion vacancies' levels were 0.2 eV from measured ones on average."}, "notes": ["Charges from +3 to −1 were calculated, in a supercell of 160 atoms whose images lie 10.7 Å apart. There, at one mean-value k-point, away from Γ, VASP relaxed 16 defect structures with PBEsol, and then, with r²SCAN+rVV10, the best at each charge that the defect held. A relaxation stops, often at its first step in the second functional, once it is predicted to gain under 4 meV more in the first or 8 meV in the second, and that gain is counted. One that runs out of steps may have up to 50 meV left. The size correction (after Kumagai and Oba) uses a static permittivity of 3.1 to 3.6 by axis. Of two sites it is on the one that is lowest at a charge of +1, by 2.24 eV in PBEsol. Its other charges were started only there, and on another site its levels may differ.", "Only the nearest neighbours are listed, so longer bonds may be left out.", "In our tests on nine oxides of Zn, Cd or main-group metals, DD-RSH-CAM's gap was always wider than the measured one, by 0.7 eV on average. So this gap may be too wide, and levels may lie nearer one edge or both than is given.", "The remaining notes are on the crystal's structure and ground state.", "In a crystal of molecules, the gap in r²SCAN+rVV10 was typically 35 to 45% narrower than by G₀W₀ in our tests."], "caution": "Some of these results are doubtful; see the notes after them.", "structure": {"cell": {"a": 8.297, "b": 9.509, "c": 11.107, "alpha": 112.41, "beta": 97.36, "gamma": 106.4}, "sites": [["C", "2i", 0.0124, 0.4633, 0.2704], ["C", "2i", 0.1009, 0.9589, 0.3169], ["C", "2i", 0.0781, 0.1029, 0.6707], ["C", "2i", 0.1038, 0.5289, 0.8399], ["C", "2i", 0.1259, 0.2681, 0.6715], ["C", "2i", 0.1493, 0.6498, 0.9719], ["C", "2i", 0.1649, 0.3999, 0.8151], ["C", "2i", 0.1788, 0.8751, 0.6742], ["C", "2i", 0.1951, 0.0293, 0.665], ["C", "2i", 0.2527, 0.6448, 0.0776], ["C", "2i", 0.3127, 0.2299, 0.1803], ["C", "2i", 0.3006, 0.1063, 0.235], ["C", "2i", 0.2668, 0.3942, 0.922], ["C", "2i", 0.2786, 0.2976, 0.611], ["C", "2i", 0.311, 0.5158, 0.0527], ["C", "2i", 0.307, 0.4174, 0.5648], ["C", "2i", 0.3934, 0.2189, 0.6141], ["H", "2i", 0.0132, 0.2681, 0.6091], ["H", "2i", 0.0404, 0.3517, 0.2312], ["H", "2i", 0.0449, 0.533, 0.6456], ["H", "2i", 0.045, 0.8035, 0.661], ["H", "2i", 0.1001, 0.7486, 0.9914], ["H", "2i", 0.1368, 0.5654, 0.3114], ["H", "2i", 0.2083, 0.1826, 0.0887], ["H", "2i", 0.2378, 0.8042, 0.604], ["H", "2i", 0.3079, 0.3419, 0.2556], ["H", "2i", 0.2855, 0.7403, 0.179], ["H", "2i", 0.3148, 0.9961, 0.1647], ["H", "2i", 0.3139, 0.2943, 0.9033], ["H", "2i", 0.3976, 0.155, 0.3307], ["H", "2i", 0.4372, 0.2593, 0.155], ["H", "2i", 0.3915, 0.5101, 0.1343], ["H", "2i", 0.3867, 0.8263, 0.4136], ["H", "2i", 0.4094, 0.666, 0.4484], ["O", "2i", 0.1271, 0.0579, 0.2573], ["O", "2i", 0.2137, 0.9141, 0.3545], ["O", "2i", 0.3586, 0.0965, 0.6526], ["N", "2i", 0.3212, 0.5173, 0.5265], ["N", "2i", 0.4555, 0.755, 0.4183], ["Cl", "2i", 0.3004, 0.9232, 0.8412]], "relaxed_in": "r²SCAN+rVV10", "starting_structure": "a measured one from the Crystallography Open Database"}, "values": {"host_band_gap_eV": 5.26, "stable_charges": [1, 0, -1], "transition_levels": [{"charges": "+1/0", "above_valence_band_eV": 3.24, "below_conduction_band_eV": 2.02}, {"charges": "0/-1", "above_valence_band_eV": 3.61, "below_conduction_band_eV": 1.66}]}, "ground_state": {"method": "r²SCAN+rVV10", "program": "our DFT code", "energy_above_hull_meV_per_atom": 246, "magnetic_order": "none"}, "notes_on_the_results": {"notes": ["VASP then ran DD-RSH-CAM on three of the defect's structures and on the perfect cell, with the atoms held. Those are the states that were stable in r²SCAN or might become so, and the hybrid hasn't tested any other charge. The valence-band top is the perfect cell's highest level, moved by r²SCAN's step from its k-point to the true top, and the gap of 5.3 eV is DD-RSH-CAM's by our DFT code. DD-RSH-CAM's share of exact exchange falls from 100% at short range to 36% at long range, which is the inverse of the crystal's electronic permittivity, and is half way between at 0.4 Å.", "As the Fermi level rises through the gap, the defect's charge goes from +1 to 0, then −1. (+1/0) lies 3.24 eV above the valence-band top and 2.02 eV below the conduction-band bottom. (0/−1) lies 3.61 eV above the valence-band top and 1.66 eV below the conduction-band bottom.", "Counting from the valence-band top, the study from r²SCAN+rVV10's energies, in HSE06's gap of 3.5 eV, has (+1/0) at 1.98 eV; (0/−1) at 2.34 eV. That puts (+1/0) 1.50 eV and (0/−1) 1.14 eV below HSE06's conduction-band bottom. Not all of that study's levels are settled.", "At a charge of +1, one H atom nearby moves 2.2 Å away from the site, and then has 1 N at 1.03 Å, while one other H atom moves 1.1 Å towards the site, and 4 atoms have between them formed 1 H–N bond of 1.03 Å and 1 C–H bond of 1.08 Å. At a charge of 0, with one unpaired electron and 60% of the atoms' spin on three C, one H atom nearby moves 2.0 Å away from the site, and then has 1 N at 1.03 Å, while one other H atom moves 1.1 Å towards the site, and 4 atoms have between them formed 1 H–N bond of 1.03 Å and 1 C–H bond of 1.08 Å. At a charge of −1, one H atom nearby moves 2.0 Å away from the site, and then has 1 N at 1.03 Å, while one other H atom moves 1.1 Å towards the site, and 4 atoms have between them formed 1 H–N bond of 1.03 Å and 1 C–H bond of 1.08 Å.", "At a charge of 0, DD-RSH-CAM leaves a force of 1.5 eV/Å, net of any in the perfect cell, on an atom, so that state might gain up to some tenths of an eV by relaxing.", "The remaining notes are on the crystal's structure and ground state.", "The crystal's relaxation moved far from the starting structure.", "Its volume ends 8% smaller than in the measured structure from which it began. The calculation leaves out thermal and zero-point expansion."]}, "run_times": {"this_property": ["Our DFT code, r²SCAN DFPT permittivity and Born charges with their ground state (80 atoms, 36 k-points, further k-points of its own for the field's response): 85 s on 16 vCPUs (Intel Xeon).", "Our DFT code, RPA@r²SCAN dielectric matrix at one q-point with its ground state (80 atoms, 1 k-point, 3,126 empty bands, 100 eV screening cutoff): 2.2 min on 16 vCPUs (Intel Xeon).", "Our DFT code, DD-RSH-CAM single point (80 atoms, 12 k-points): 5.7 min on 32 vCPUs (Intel Xeon).", "Our DFT code, DD-RSH-CAM's screened stand-in single point with band energies (80 atoms, 12 k-points, bands at 3 k-points): 8.7 min on 32 vCPUs (Intel Xeon).", "Our DFT code, r²SCAN single point, 2 runs (80 atoms): 20 s (60 k-points) and 29 s (12 k-points) on 16 vCPUs.", "Our DFT code, r²SCAN single point with band energies, 3 runs (80 atoms): from 35 s (12 k-points, bands at 81 k-points) to 62 s (12 k-points, bands at 70 k-points) on 16 vCPUs, summing to 2.5 min.", "Our DFT code, HSE06 single point with band energies (80 atoms, 12 k-points, bands at 4 k-points): 6.3 min on 32 vCPUs (Intel Xeon).", "Our DFT code, r²SCAN DFPT Γ-point phonons, permittivity and Born charges with their ground state (80 atoms, 36 k-points, further k-points of its own for the field's response): 36 min on 16 vCPUs (Intel Xeon).", "pydefect, finite-size charge corrections, 20 runs: 2 to 3 s each on 4 vCPUs (AMD EPYC), summing to 43 s.", "Its runs, timed or not, include those on the perfect crystal, and the semilocal search for the defect's structures."]}}